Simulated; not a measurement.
{"formula": "TiCr2", "space_group": "P6_3/mmc", "property": "the elastic constants, and the bulk, shear and Young's moduli, in a hybrid", "method": {"name": "small strains in a hybrid, starting from the crystal as relaxed in PBE0", "program": "dft", "run_in": "PBE0", "as_run": ["There are no reliable elastic constants in PBE0. The different strains' stresses disagree too much to give reliable elastic constants."], "in_general": "The crystal is strained slightly along each independent direction, in the hybrid that relaxed it and its own magnetic order. Each cell's atoms are relaxed on a coarse k-mesh, and r²SCAN's change of stress on a fine one corrects for that, except in a magnetic or correlated insulator, or where a strain nearly closes r²SCAN's gap. The moduli are Hill's means at 0 K. The DFT code relaxes the crystal and each strained cell's atoms, and gives the stresses. Our own scripts combine them and fit the constants.", "caveats": ["Those differ slightly, which adds to the error of any difference between the runs, and can by itself fail a check."]}, "caution": "Some of these results are doubtful; see the notes after them.", "values": {"bulk_modulus_in_GPa": null, "shear_modulus_in_GPa": null, "Young's_modulus_in_GPa": null}, "structure": {"cell": {"a": 4.911, "c": 7.849}, "sites": [["Ti", "4f", "1/3", "2/3", 0.0625], ["Cr", "2a", 0, 0, 0], ["Cr", "6h", 0.8304, 0.6608, 0.25]], "relaxed_in": "PBE0", "starting_structure": "a measured one from the Crystallography Open Database"}, "notes_on_the_results": {"notes": ["There are no reliable elastic constants in PBE0. The different strains' stresses disagree too much to give reliable elastic constants.", "A linear fit to the stresses all the same gives, in GPa, C₁₁ = 77.1, C₁₂ = −101, C₁₃ = 444, C₃₃ = 176, C₄₄ = −77.4 (atoms relaxed under strains of about 2%, x along a and y in the plane of a and b). By those the crystal would be mechanically unstable. These numbers may be far off, and don't count as results."]}, "run_times": {"this_calculation": ["r²SCAN relaxation in a fixed cell for the elastic constants, 8 runs (12 atoms, 1,152 k-points, spin-polarised): from 4.3 min to 13 min (both of those: 4 steps) on 16 vCPUs, summing to 59 min.", "r²SCAN relaxation in a fixed cell for the elastic constants, with its SCF unconverged, 2 runs (12 atoms, 1,152 k-points, spin-polarised): 96 s to 3.0 min each on 16 vCPUs (AMD EPYC).", "PBE0 relaxation in a fixed cell for the elastic constants, 5 runs (12 atoms, 48 k-points, spin-polarised): from 6.5 min (4 steps) to 37 min (15 steps) on 16 vCPUs (AMD EPYC), summing to 88 min.", "r²SCAN single point for the elastic constants, 16 runs (12 atoms, spin-polarised): from 7 s (48 k-points) to 36 s (75 k-points) on 4 vCPUs (AMD EPYC), summing to 4.0 min.", "r²SCAN single point for the elastic constants, 7 runs (12 atoms, 1,152 k-points, spin-polarised): 86 s to 5.7 min each on 16 vCPUs, summing to 24 min.", "PBE0 single point for the elastic constants, 4 runs (12 atoms, 75 k-points, spin-polarised): 12 to 38 min each on 16 vCPUs, summing to 82 min.", "Together these used 69 vCPU-hours."]}}